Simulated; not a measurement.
{"formula": "Na2Sb4O7", "space_group": "C2/c", "property": "electronic permittivity and Born charges", "method": {"name": "HSE06 perturbation theory, with the ions held, on the structure from r²SCAN", "program": "dft", "known_error": "In our tests of HSE06 on 19 crystals without moments, the electronic permittivity was typically 2% from the measured one, and at worst 35% too low."}, "notes": ["The indices and the reflectance, at normal incidence, hold well below the gap and above the vibrations, and the polarisability is by Clausius and Mossotti's relation. A single permittivity is a mean over directions, and the single index and the reflectance follow from the mean electronic permittivity. The principal indices are listed lowest first, and the birefringence is their spread.", "Tensors have x along a and y in the plane of a and b, and a Born tensor is that of the atom at its site's listed position, with a row for each direction of the field. An element's sites are numbered in the structure's order.", "The structure's stability wasn't tested in HSE06.", "The values leave out spin–orbit coupling.", "The remaining notes are on the crystal's structure and ground state.", "The gap in r²SCAN is typically 20 to 30% too narrow, by our tests."], "structure": {"cell": {"a": 11.259, "b": 16.712, "c": 5.688, "beta": 117}, "sites": [["Na", "8f", 0.0801, 0.0931, 0.0731], ["Sb", "8f", 0.1421, 0.2453, 0.682], ["Sb", "8f", 0.214, 0.4318, 0.2758], ["O", "4e", 0, 0.8044, 0.25], ["O", "8f", 0.1357, 0.1357, 0.4932], ["O", "8f", 0.2067, 0.3158, 0.0422], ["O", "8f", 0.1935, 0.0131, 0.8996]], "relaxed_in": "r²SCAN", "starting_structure": "a measured one from the Crystallography Open Database"}, "values": {"electronic_permittivity": 3.59, "refractive_index": 1.89, "principal_refractive_indices": [1.796, 1.924, 1.96], "birefringence": 0.164, "reflectance_below_the_gap": 0.096, "electronic_polarisability_Å3_per_formula_unit": 26.4, "electronic_permittivity_tensor": [[3.36, 0, -0.21], [0, 3.84, 0], [-0.21, 0, 3.57]], "born_charges_e": [{"site": "Na", "mean": 1.11, "tensor": [[1.08, -0.06, 0.01], [-0.03, 1.07, -0.05], [0.12, -0.08, 1.18]]}, {"site": "Sb1", "mean": 3.16, "tensor": [[3.15, 0.16, -0.24], [-0.29, 3.15, 1.12], [0.07, 0.64, 3.18]]}, {"site": "Sb2", "mean": 3.26, "tensor": [[2.09, -0.42, -0.65], [0.07, 4.51, 0.76], [-0.79, 0.91, 3.19]]}, {"site": "O1", "mean": -2.04, "tensor": [[-3.94, 0, 0.8], [0, -1.2, 0], [-0.13, 0, -0.98]]}, {"site": "O2", "mean": -2.1, "tensor": [[-1.54, 0.62, 0.04], [0.84, -3.02, 0.06], [-0.22, -0.29, -1.73]]}, {"site": "O3", "mean": -2.27, "tensor": [[-1.27, 0.62, -0.23], [0.69, -2.68, -1.28], [0.17, -0.8, -2.87]]}, {"site": "O4", "mean": -2.14, "tensor": [[-1.54, -0.56, 0.67], [-0.67, -2.43, 1.49], [0.72, 1.33, -2.44]]}]}, "ground_state": {"method": "r²SCAN", "program": "dft", "energy_above_hull_meV_per_atom": 0, "magnetic_order": "none"}, "run_times": {"this_property": ["HSE06 single point (26 atoms, 9 k-points): 21 s on 16 vCPUs (Intel Xeon).", "HSE06 DFPT permittivity and Born charges with their ground state (26 atoms, 9 k-points, further k-points of its own for the field's response): 1.7 min on 32 vCPUs (Intel Xeon).", "Together these used 60 vCPU-minutes."]}}